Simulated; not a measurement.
{"title": "On α-AlF₃(01-12) at its sixfold site, Al(C₂H₅)₃ hands one C₂H₅ to one Al atom, and leaves with one of the surface's halogen atoms", "sort": "barrier of a ligand exchange", "process": "A model of a step in thermal atomic layer etching. Materials and reagents are varied systematically, so this pair needn't be a known or workable etch.", "equation": "F* + Al(C₂H₅)₃ → C₂H₅* + AlF(C₂H₅)₂", "notation": "A star marks what is bound to the surface. Each gas is the one written molecule, though some would condense or form dimers, as those of Al and Ga do strongly.", "surface": "α-AlF₃(01-12) at its sixfold site. The reacting atom is one of the top Al atoms, chosen for its bonds to F. It starts with 6 F as neighbours, of which 1 F is terminal. Only paths that hand the ligand to that atom were searched.", "series": [{"series": "On fluorides and fluorinated surfaces, Al(C₂H₅)₃ hands one C₂H₅ to a metal atom, and leaves with one of the surface's halogen atoms", "what_changes": "the surface", "here": "α-AlF₃(01-12) at its sixfold site"}, {"series": "On surfaces of AlF₃, Al(C₂H₅)₃ hands one C₂H₅ to a metal atom, and leaves with one of the surface's halogen atoms", "what_changes": "the face or the site", "here": "α-AlF₃(01-12) at its sixfold site"}, {"series": "On α-AlF₃(01-12) at its sixfold site, AlL₃ hands one L to one Al atom, and leaves with one of the surface's halogen atoms", "what_changes": "the ligand L", "here": "C₂H₅"}], "method": {"slab": "The slab was cut from the crystal, at r²SCAN+rVV10's lattice, as a stoichiometric and nonpolar one whose ending the learned potential PET-MAD chose. Both its sides were relaxed in r²SCAN+rVV10 before its lowest atoms were held. For this record DFT relaxed all but the 56 held atoms of the slab's 192 (Al₄₈F₁₄₄), in a periodic cell of 13.87 by 13.87 Å at 88° (1.92 nm²) that is 27.5 Å high.", "dft": "Plane-wave PAW DFT, with a cutoff of 570 eV (around which the plane waves fade out), the Γ point alone, Gaussian smearing of 0.02 eV and a dipole correction. Each gas is one molecule in a box, at the same cutoff. Structures were converged on r²SCAN+rVV10's own forces, to 0.03 eV/Å unless a doubt says otherwise, by our optimiser, in which a learned potential only chooses the next point. Each energy is then a single point with a search for lower electronic states, magnetic ones included. The values in HSE06-D3(BJ), rev-vdW-DF2, RPBE and ωB97M-V are such single points on r²SCAN+rVV10's structures, and not those methods' own minima or saddles. RPBE has no dispersion term, so can put a state that dispersion binds, as it does a large adsorbed molecule, far too high.", "search": "Paths were searched with the potential PET-MAD (PET-MAD-S 1.6, learned from r²SCAN without spin), with D3(BJ) added. From 45 choices of reacting atoms it relaxed 257 poses with the bonds half made, tried to climb from 56 of them to saddles, and drove the bonds from 20 other starts, and found 31 paths, repeats included. The choices were of these sorts: Al goes to a terminal F of the same Al atom; Al goes to a bridging F of the same Al atom; Al goes to a bridging F that isn't bonded to that Al atom; Al goes to a terminal F that isn't bonded to that Al atom. 4 of the lowest paths were then tried in DFT. The record gives one that runs downhill from the gas if there is one, and otherwise the lowest, preferring those without side reactions. Each saddle has a negative curvature in DFT, and was followed down on both sides. A lower path, or another reaction altogether, may exist. Any barrier between the gas and the path's start wasn't searched for in DFT. Where a path's products lie above its saddle, it was ranked mostly by their energy in the potential. The potential also searched for deeper bound states, from about 30 starts in which the ligand had already passed.", "zero_point_terms": "They are harmonic, from the vibrations of 16 atoms at and around the reacting bonds, with all the others held. None is given for a value whose free molecule isn't wholly among those atoms.", "warnings": "The optimiser's points go through the program's interface for dynamics, which can warn of a trajectory's energy whenever the search jumps to an unrelated structure. A real change of electronic state at a given structure shows against its single point, and is then listed as a doubt."}, "known_errors": ["This sort missed our check against the temperatures at which chlorosilanes begin to exchange Cl for F on fluoride powders, which tests only an order. Over 14 cases, the path's highest point over the free reagent in r²SCAN+rVV10 put 16 of 22 like pairs (73%) in the measured order, where the mark was 75% and chance gives 50%. No other reagent or sort of surface was tested. Si(CH₃)₄, which doesn't react, lay above SiCl₄ on 5 of the 5 fluorides that have both values, where the mark was 5 of 6. No single step's measured barrier was found.", "A search with twice the effort and another seed led DFT to a highest saddle or a product over 0.1 eV lower in 8 of 28 repeated cases (by up to 1.19 eV), and to another sort of outcome in 3. On bare oxides alone, it found a lower one in 4 of 7. A finer k-mesh changed 14 cases' energies by 0.003 eV on average (0.4% of their mean size), and by at most 0.01.", "Molecules and crystals passed our check of the changes between like cases, against measured or tabulated enthalpies, which include the vibrations that these energies lack. r²SCAN+rVV10's mean errors, with their shares of the enthalpies' mean size, were 0.17 eV (5%) for 19 sublimations of halides, 0.10 eV (9%) for 13 gaseous dimers and adducts, 0.31 eV (33%) for 9 gas reactions that each exchange two to four F for Cl (half of it from InF₃ alone) and 0.33 eV (35%) for 4 reactions that form gaseous acetylacetonates. In the first two groups its values mostly lie above the enthalpies. On r²SCAN+rVV10's structures the four shares were 4, 8, 50 and 52% in HSE06-D3(BJ); 11, 10, 39 and 46% in rev-vdW-DF2; 43, 42, 41 and 53% in RPBE; 4, 5, 35 and 24% in ωB97M-V.", "Energies are electronic ones, extrapolated to no smearing, with no zero-point, thermal or entropy terms and no spin–orbit coupling. They hold for this slab and coverage, and the slab's size wasn't varied for this case."], "doubts": ["Some of these results are doubtful; see the notes after them."], "reacting_bonds": {"site_and_mechanism": "Al goes to a terminal F that isn't bonded to that Al atom", "bonds_to_form": ["C201–Al18", "Al193–F184"], "bonds_to_break": ["Al193–C201"]}, "outcome": "One saddle was found on the path. This path's largest rise is from the adsorbed complex to the products apart. Off this path, a larger rise is the leaving molecule's desorption (with any later settling of the surface), after the exchange, from the most strongly bound state that a separate search found.", "values": [{"quantity": "barrier", "definition": "The energy of the saddle less that of the adsorbed complex. The path itself starts 0.91 eV above the latter, and no barrier between those two was calculated.", "eV": {"r²SCAN+rVV10": 1.32, "HSE06-D3(BJ)": 1.31, "rev-vdW-DF2": 1.18, "RPBE": 1.17, "ωB97M-V": 1.29}, "agreement": "The slab's 4 methods with dispersion span 0.14 eV, or 11% of r²SCAN+rVV10's value.", "zero_point_term_to_add_eV": {"r²SCAN+rVV10": -0.03}}, {"quantity": "saddle's energy from the gas", "definition": "The energy of the saddle less that of the reactants apart. It's negative where the saddle lies below the gas's level.", "eV": {"r²SCAN+rVV10": -0.72, "HSE06-D3(BJ)": -0.54, "rev-vdW-DF2": -0.42, "RPBE": 1.11, "ωB97M-V": -0.63}, "agreement": "The slab's 4 methods with dispersion agree on the sign, and span 0.30 eV, or 42% of r²SCAN+rVV10's value. RPBE, without dispersion, has the opposite sign to r²SCAN+rVV10."}, {"quantity": "reverse barrier", "definition": "The energy of the saddle less that of the path's end.", "eV": {"r²SCAN+rVV10": 0.8, "HSE06-D3(BJ)": 0.72, "rev-vdW-DF2": 0.77, "RPBE": 0.55, "ωB97M-V": 0.87}, "agreement": "The slab's 4 methods with dispersion span 0.15 eV, or 19% of r²SCAN+rVV10's value.", "zero_point_term_to_add_eV": {"r²SCAN+rVV10": 0.0}}, {"quantity": "largest rise", "definition": "Each method's own largest rise from one state to a later one, between the reactants and the products, among the path's states that it calculated. In r²SCAN+rVV10 it's from the adsorbed complex to the products apart.", "eV": {"r²SCAN+rVV10": 2.94, "HSE06-D3(BJ)": 2.82, "rev-vdW-DF2": 2.44, "RPBE": 1.29, "ωB97M-V": 2.77}, "agreement": "The slab's 4 methods with dispersion span 0.50 eV, or 17% of r²SCAN+rVV10's value."}, {"quantity": "adsorption energy", "definition": "The energy of the adsorbed complex less that of the reactants apart. It's negative where the gas binds. That state is a chemically bound adduct, with Al193–F184 formed. Only places near the reacting sites were searched.", "eV": {"r²SCAN+rVV10": -2.03, "HSE06-D3(BJ)": -1.85, "rev-vdW-DF2": -1.6, "RPBE": -0.06, "ωB97M-V": -1.92}, "agreement": "The slab's 4 methods with dispersion agree on the sign, and span 0.43 eV, or 21% of r²SCAN+rVV10's value. RPBE, without dispersion, has the same sign as r²SCAN+rVV10."}, {"quantity": "reaction energy", "definition": "The energy of the products apart less that of the reactants apart. It's negative where the step releases energy. The surface after was relaxed from this path's end, and may not be in its lowest form.", "eV": {"r²SCAN+rVV10": 0.9, "HSE06-D3(BJ)": 0.97, "rev-vdW-DF2": 0.84, "RPBE": 1.23, "ωB97M-V": 0.86}, "agreement": "The slab's 4 methods with dispersion agree on the sign, and span 0.13 eV, or 14% of r²SCAN+rVV10's value. RPBE, without dispersion, has the same sign as r²SCAN+rVV10."}, {"quantity": "reaction energy before anything leaves", "definition": "The energy of the path's end less that of the reactants apart.", "eV": {"r²SCAN+rVV10": -1.52, "HSE06-D3(BJ)": -1.26, "rev-vdW-DF2": -1.19, "RPBE": 0.56, "ωB97M-V": -1.5}, "agreement": "The slab's 4 methods with dispersion agree on the sign, and span 0.33 eV, or 22% of r²SCAN+rVV10's value. RPBE, without dispersion, has the opposite sign to r²SCAN+rVV10."}, {"quantity": "desorption energy of what leaves", "definition": "The energy of the products apart less that of the path's end. It includes the surface's relaxation afterwards, and no barrier to it was searched for.", "eV": {"r²SCAN+rVV10": 2.42, "HSE06-D3(BJ)": 2.22, "rev-vdW-DF2": 2.03, "RPBE": 0.67, "ωB97M-V": 2.36}, "agreement": "The slab's 4 methods with dispersion agree on the sign, and span 0.39 eV, or 16% of r²SCAN+rVV10's value. RPBE, without dispersion, has the same sign as r²SCAN+rVV10."}, {"quantity": "reaction energy once the surface has settled", "definition": "The same equation's energy, with the surface after in the lowest form that a separate search found for the ligand on that atom. It was relaxed by DFT, at a cutoff of 570 eV throughout, and no path to it was calculated. This record's doubts don't cover that form.", "eV": {"r²SCAN+rVV10": -0.19, "rev-vdW-DF2": -0.2, "HSE06-D3(BJ)": -0.16, "ωB97M-V": -0.22}}, {"quantity": "energy of the deepest bound state that a separate search found", "definition": "From the reactants apart. The potential proposed it, and DFT relaxed it. The way into it wasn't calculated. In it the exchange is done, and the molecule that is to leave is still adsorbed. It has the bonds Al18–C201 1.97, Al29–F184 1.80, F177–Al193 1.82, F184–Al193 1.83, Al193–C194 1.95 and Al193–C208 1.95 Å.", "eV": {"r²SCAN+rVV10": -2.27, "HSE06-D3(BJ)": -2.06, "rev-vdW-DF2": -1.91, "RPBE": -0.44, "ωB97M-V": -2.22}, "agreement": "The slab's 4 methods with dispersion agree on the sign, and span 0.36 eV, or 16% of r²SCAN+rVV10's value. RPBE, without dispersion, has the same sign as r²SCAN+rVV10."}, {"quantity": "rise from that state", "definition": "The energy of the leaving gas and the surface after the step, less that state's. It is the leaving molecule's desorption (with any later settling of the surface), after the exchange, from the most strongly bound state that a separate search found. It matters only if the molecule reaches that state. The other values count from the path's own states.", "eV": {"r²SCAN+rVV10": 3.17, "HSE06-D3(BJ)": 3.03, "rev-vdW-DF2": 2.75, "RPBE": 1.67, "ωB97M-V": 3.08}, "agreement": "The slab's 4 methods with dispersion span 0.42 eV, or 13% of r²SCAN+rVV10's value."}], "rate_constants": {"about": "log₁₀ of rates in s⁻¹ over one saddle at one site, by harmonic transition-state theory. Each takes its method's energies, and r²SCAN+rVV10's quantum vibrations of the atoms that the zero-point terms cover, with those under 50 cm⁻¹ raised to that. The spread is that of the methods with dispersion. It isn't the whole error, since tunnelling, other paths, anharmonic motion and the other atoms' entropy are left out. None is given where a barrier is too low for the theory, or from a molecule that the method binds by under 3kT. They haven't been checked against measurements, and aren't rates of growth or etching.", "tables": [{"of": "From the adsorbed complex over the saddle. The molecule can desorb instead, so this doesn't rank gases by how readily they react. The products lie above this saddle, so the whole step can be far slower.", "rates": [{"celsius": 150, "log10_per_second": {"r²SCAN+rVV10": -2.7, "HSE06-D3(BJ)": -2.6, "rev-vdW-DF2": -1.0, "RPBE": null, "ωB97M-V": -2.4}, "spread_in_decades": 1.7}, {"celsius": 250, "log10_per_second": {"r²SCAN+rVV10": 0.3, "HSE06-D3(BJ)": 0.3, "rev-vdW-DF2": 1.6, "RPBE": null, "ωB97M-V": 0.6}, "spread_in_decades": 1.3}, {"celsius": 350, "log10_per_second": {"r²SCAN+rVV10": 2.3, "HSE06-D3(BJ)": 2.4, "rev-vdW-DF2": 3.4, "RPBE": null, "ωB97M-V": 2.5}, "spread_in_decades": 1.1}]}, {"of": "Backwards from the path's end over the saddle. The molecule can desorb instead, so this doesn't rank gases by how readily they react.", "rates": [{"celsius": 150, "log10_per_second": {"r²SCAN+rVV10": 3.3, "HSE06-D3(BJ)": 4.3, "rev-vdW-DF2": 3.7, "RPBE": 6.3, "ωB97M-V": 2.5}, "spread_in_decades": 1.8}, {"celsius": 250, "log10_per_second": {"r²SCAN+rVV10": 5.2, "HSE06-D3(BJ)": 6.0, "rev-vdW-DF2": 5.5, "RPBE": 7.6, "ωB97M-V": 4.5}, "spread_in_decades": 1.5}, {"celsius": 350, "log10_per_second": {"r²SCAN+rVV10": 6.4, "HSE06-D3(BJ)": 7.1, "rev-vdW-DF2": 6.7, "RPBE": 8.5, "ωB97M-V": 5.9}, "spread_in_decades": 1.2}]}]}, "notes": ["The potential also found a route to the products apart with no saddle, whose top it puts at +1.0 eV, so the gas may be able to leave without crossing this one."], "states": {"about": "All of these are r²SCAN+rVV10's, unless a key names another method. An atom's number is its place in the cell, and a bonded neighbour is any atom within about 1.3 times the sum of the covalent radii, which at a saddle can be a mere contact. Energies count from the surface before the step, with any arriving gas far away. An imaginary wavenumber is from DFT's curvature along a direction that the optimiser's model gave, so its size is a lower limit. Stiff vibrations are the harmonic ones above 1300 cm⁻¹, of the atoms around the reacting bonds alone. A slab's gap and edges are those of the whole thin slab at its k-points, surface states and underside included, so they aren't the material's own. Where a molecule has no bound empty level, its LUMO is a state of its box. The dipole is the whole cell's, and is positive where its positive end is on top.", "in_order": [{"state": "the surface before the step", "is": "a minimum", "bonded_neighbours_Å": {"Al18": "F178 1.66, F65 1.83, F117 1.84, F105 1.85, F104 1.86, F61 1.90", "F184": "Al48 1.66"}, "bader_charges_e": {"Al18": 2.66, "F184": -0.87}, "gap_eV": {"r²SCAN+rVV10": 6.76, "HSE06-D3(BJ)": 8.19}, "band_edges_from_the_vacuum_eV": {"r²SCAN+rVV10": {"highest_filled": -10.18, "lowest_empty": -3.42}, "HSE06-D3(BJ)": {"highest_filled": -11.36, "lowest_empty": -3.17}}, "dipole_e_Å": 0.0}, {"state": "the arriving gas", "is": "a molecule of AlC₆H₁₅", "lengths_Å": {"Al193–C201": 1.96}, "stiff_vibrations_per_cm": [1432, 2979, 3008], "bonded_neighbours_Å": {"Al193": "C208 1.96, C194 1.96, C201 1.96", "C201": "H204 1.10, H203 1.10, C202 1.53, Al193 1.96"}, "bader_charges_e": {"Al193": 2.32, "C201": -0.7}, "homo_lumo_gap_eV": {"r²SCAN+rVV10": 5.06, "HSE06-D3(BJ)": 5.73}}, {"state": "the adsorbed complex", "is": "a minimum off the path, the lowest that was found with the gas whole, which may lie at another site", "energy_eV": -2.03, "lengths_Å": {"Al193–C201": 1.99, "Al193–F184": 1.87, "C194–Al47": 2.4}, "stiff_vibrations_per_cm": [1453, 3007, 3051], "bonded_neighbours_Å": {"Al47": "F170 1.78, F65 1.78, F146 1.79, F147 1.83, F176 1.83, C194 2.40", "F184": "Al48 1.74, Al193 1.87", "Al193": "F184 1.87, C208 1.96, C201 1.99, C194 2.04", "C194": "H196 1.09, H197 1.10, C195 1.53, Al193 2.04, Al47 2.40", "C201": "H203 1.09, H204 1.10, C202 1.53, Al193 1.99"}, "bader_charges_e": {"Al47": 2.63, "F184": -0.91, "Al193": 2.4, "C194": -0.72, "C201": -0.66, "sum over the atoms from the gas": 0.14}, "gap_eV": {"r²SCAN+rVV10": 3.36, "HSE06-D3(BJ)": 4.22}, "dipole_e_Å": 0.57, "other_bonds_since_the_reactants": "Al47–C194 formed"}, {"state": "the path's start", "is": "a minimum", "energy_eV": -1.12, "lengths_Å": {"C201–Al18": 2.17, "Al193–F184": 2.78, "Al193–C201": 2.09}, "other_bonds_since_the_reactants": "Al16–F178 and Al193–C202 formed, and Al18–F178 parted"}, {"state": "the saddle", "is": "a saddle", "energy_eV": -0.72, "lengths_Å": {"C201–Al18": 2.27, "Al193–F184": 2.01, "Al193–C201": 2.15}, "angles_deg": {"Al193–C201–Al18": 120, "C201–Al193–F184": 116}, "imaginary_wavenumber_per_cm": 399, "stiff_vibrations_per_cm": [1413, 3106, 3273], "bonded_neighbours_Å": {"Al18": "F104 1.75, F105 1.82, F65 1.83, F61 1.86, F117 1.87, H203 1.96, C201 2.27", "F184": "Al48 1.76, Al193 2.01", "Al193": "C208 1.95, C194 1.97, C201 2.15, F184 2.01", "C201": "H203 1.08, H204 1.09, C202 1.52, Al193 2.15, Al18 2.27"}, "bader_charges_e": {"Al18": 2.62, "F184": -0.91, "Al193": 2.37, "C201": -0.84}, "gap_eV": {"r²SCAN+rVV10": 4.15, "HSE06-D3(BJ)": 4.97}, "dipole_e_Å": 0.9, "other_bonds_since_the_reactants": "Al16–F178 and Al18–H203 formed, and Al18–F178 parted"}, {"state": "the path's end", "is": "a minimum", "energy_eV": -1.52, "lengths_Å": {"C201–Al18": 1.98, "Al193–F184": 1.8, "Al193–C201": 3.24}, "stiff_vibrations_per_cm": [1413, 2799, 3071], "bonded_neighbours_Å": {"Al18": "F104 1.78, F105 1.85, F117 1.90, F61 1.93, F65 1.95, C201 1.98", "F184": "Al193 1.80, Al48 1.80", "Al193": "F184 1.80, C208 1.93, C194 1.94", "C201": "H204 1.09, H203 1.11, C202 1.53, Al18 1.98"}, "bader_charges_e": {"Al18": 2.59, "F184": -0.91, "Al193": 2.36, "C201": -0.6}, "gap_eV": {"r²SCAN+rVV10": 4.62, "HSE06-D3(BJ)": 5.54}, "dipole_e_Å": 1.32, "other_bonds_since_the_reactants": "Al16–F178 formed, and Al18–F178 parted"}, {"state": "the surface after the step", "is": "a minimum", "lengths_Å": {"C201–Al18": 1.96}, "stiff_vibrations_per_cm": [1463, 3001, 3085], "bonded_neighbours_Å": {"Al18": "F104 1.79, F105 1.85, F65 1.91, F117 1.93, F61 1.98, C201 1.96", "C201": "H204 1.09, H203 1.10, C202 1.54, Al18 1.96"}, "bader_charges_e": {"Al18": 2.58, "C201": -0.64}, "gap_eV": {"r²SCAN+rVV10": 3.76, "HSE06-D3(BJ)": 4.62}, "band_edges_from_the_vacuum_eV": {"r²SCAN+rVV10": {"highest_filled": -7.17, "lowest_empty": -3.41}, "HSE06-D3(BJ)": {"highest_filled": -7.85, "lowest_empty": -3.23}}, "dipole_e_Å": 0.53, "other_bonds_since_the_reactants": "Al16–F178 formed, and Al18–F178 parted"}, {"state": "the leaving gas", "is": "a molecule of AlC₄H₁₀F", "lengths_Å": {"Al193–F184": 1.66}, "bonded_neighbours_Å": {"F184": "Al193 1.66", "Al193": "F184 1.66, C194 1.95, C208 1.95"}, "bader_charges_e": {"F184": -0.89, "Al193": 2.39}, "homo_lumo_gap_eV": {"r²SCAN+rVV10": 5.49, "HSE06-D3(BJ)": 6.04}}]}, "structures": {"about": "Positions in Å of the reacting groups and the atoms that hold them, with the vacuum along +z. The minima and saddles are r²SCAN+rVV10's. The slab is periodic in its plane, so two bonded atoms may be printed a cell apart.", "the path's start": "Al18 10.82 0.39 14.81; Al48 14.14 -3.06 14.84; F61 11.09 -0.04 13.03; F65 12.62 -0.01 15.16; F104 11.23 2.03 14.36; F105 9.06 0.66 14.46; F117 10.45 -1.38 14.97; F184 13.79 -2.55 16.41; Al193 11.84 -0.79 17.33; C194 11.00 -2.57 17.44; C195 11.43 -3.41 18.65; H196 11.33 -3.16 16.56; H197 9.90 -2.51 17.39; H198 11.11 -2.94 19.58; H199 12.51 -3.52 18.69; H200 10.98 -4.41 18.62; C201 10.33 0.59 16.91; C202 10.54 0.98 18.41; H203 9.39 0.03 16.86; H204 10.15 1.59 16.49; H205 11.32 1.74 18.50; H206 10.79 0.14 19.07; H207 9.61 1.39 18.81; C208 13.51 -0.26 18.19; C209 14.65 0.30 17.33; H210 13.86 -1.18 18.67; H211 13.33 0.45 19.00; H212 14.84 -0.36 16.46; H213 15.62 0.30 17.83; H214 14.47 1.33 17.04", "the saddle": "Al18 10.89 0.34 14.87; Al48 14.13 -3.02 14.83; F61 10.97 -0.05 13.05; F65 12.67 -0.06 14.89; F104 11.19 2.00 14.39; F105 9.08 0.60 14.86; F117 10.44 -1.48 14.96; F184 13.67 -2.36 16.40; Al193 12.56 -1.43 17.80; C194 11.42 -3.02 18.04; C195 12.12 -4.28 18.57; H196 11.00 -3.26 17.03; H197 10.53 -2.81 18.63; H198 12.43 -4.14 19.60; H199 13.01 -4.52 17.99; H200 11.46 -5.15 18.53; C201 11.29 0.14 17.09; C202 10.29 0.68 18.11; H203 10.94 -0.71 16.52; H204 12.04 0.85 16.74; H205 10.78 0.93 19.05; H206 9.53 -0.07 18.33; H207 9.79 1.58 17.76; C208 14.14 -0.60 18.61; C209 14.73 0.39 17.60; H210 14.89 -1.35 18.88; H211 13.91 -0.06 19.53; H212 14.87 -0.11 16.61; H213 15.73 0.74 17.85; H214 14.09 1.27 17.46", "the path's end": "Al18 10.79 0.44 14.91; Al48 14.17 -3.08 14.76; F61 11.09 -0.06 13.07; F65 12.67 -0.01 15.19; F104 11.26 2.06 14.33; F105 9.04 0.66 14.37; F117 10.51 -1.44 15.07; F184 13.82 -2.58 16.46; Al193 12.56 -1.78 17.46; C194 11.09 -3.06 17.49; C195 11.25 -3.98 18.72; H196 11.13 -3.75 16.63; H197 10.11 -2.59 17.50; H198 11.16 -3.41 19.65; H199 12.22 -4.49 18.73; H200 10.49 -4.75 18.72; C201 10.46 0.61 16.85; C202 9.00 0.38 17.27; H203 11.08 -0.14 17.40; H204 10.81 1.56 17.24; H205 8.86 0.27 18.35; H206 8.56 -0.53 16.83; H207 8.39 1.25 16.99; C208 13.62 -0.56 18.52; C209 14.36 0.49 17.68; H210 14.36 -1.19 19.05; H211 13.03 -0.07 19.29; H212 14.91 0.02 16.84; H213 15.14 1.00 18.24; H214 13.68 1.25 17.30", "the deeper bound state": "Al18 10.73 0.46 14.93; Al29 10.67 -3.10 14.73; F61 11.11 -0.03 13.06; F65 12.61 0.12 15.21; F104 11.23 2.08 14.32; F105 9.02 0.69 14.23; F117 10.51 -1.39 15.04; F177 10.36 -6.05 16.47; F184 11.06 -3.49 16.45; Al193 10.77 -4.78 17.71; C194 12.51 -5.29 18.41; C195 12.57 -6.78 18.79; H196 12.76 -4.68 19.28; H197 13.31 -5.07 17.68; H198 11.82 -7.03 19.54; H199 13.54 -7.06 19.21; H200 12.40 -7.44 17.94; C201 10.13 0.70 16.78; C202 8.78 0.03 17.08; H203 10.86 0.25 17.46; H204 10.09 1.75 17.07; H205 8.46 0.13 18.13; H206 8.74 -1.03 16.84; H207 7.93 0.53 16.57; C208 9.08 -4.43 18.62; C209 7.99 -5.48 18.36; H210 8.70 -3.44 18.33; H211 9.26 -4.36 19.70; H212 8.30 -6.48 18.67; H213 7.75 -5.53 17.29; H214 7.06 -5.25 18.88"}, "notes_on_the_results": {"doubts": ["The path's start lies 0.91 eV above the adsorbed complex. No path up to it was converged, so a higher saddle may lie there.", "Another proposed path, which might be lower, came to nothing in DFT. The path has a hump, at which no saddle was found.", "At the path's start F178 has already moved 2.7 Å, and bonded to a new metal atom. That move's saddle wasn't sought, and may be the higher one.", "DFT also converged a saddle 0.91 eV lower, on a proposed path that it didn't follow. That may belong to only a part of the step or lead to a poorer product, or the barrier may be that much lower.", "This path leaves the surface 1.09 eV above its lowest form, so its reaction energy, and any rise to its products, overstate what the exchange has to cost."]}, "run_times": ["search for a molecule's low forms with the learned potential OrbMol-v2, 2 runs (16 to 22 atoms): 86 to 101 s each on 8 vCPUs (AMD EPYC).", "search for the step's paths with the learned potential PET-MAD and D3(BJ) (214 atoms): 16,498 s on 16 vCPUs (AMD EPYC).", "r²SCAN+rVV10 relaxation, with the learned potential PET-MAD choosing the steps, 12 runs (192 to 214 atoms): 77 to 615 s each on 16 vCPUs (AMD EPYC, AMD EPYC 9755, Intel Xeon).", "r²SCAN+rVV10 single point, with a search for lower electronic states, 15 runs (192 to 214 atoms): 75 to 368 s each on 16 vCPUs (AMD EPYC, AMD EPYC 9755, Intel Xeon, Intel Xeon 6975P-C, Intel Xeon Platinum 8488C).", "r²SCAN+rVV10 relaxation of a molecule in the DFT code, with the learned potential PET-MAD choosing the steps, 3 runs (16 to 22 atoms): 36 to 105 s each on 8 vCPUs (AMD EPYC, Intel Xeon).", "r²SCAN+rVV10 single point of a molecule in the DFT code, with a search for lower electronic states, 5 runs (16 to 22 atoms): 48 to 114 s each on 8 vCPUs (AMD EPYC, Intel Xeon).", "r²SCAN+rVV10 search for saddles and their ends in the DFT code, with the learned potential PET-MAD choosing the steps (214 atoms): 7,790 s on 16 vCPUs (AMD EPYC).", "rev-vdW-DF2 single point of a molecule in the DFT code, with a search for lower electronic states, 4 runs (16 to 22 atoms): 55 to 99 s each on 8 vCPUs (AMD EPYC, Intel Xeon).", "RPBE single point of a molecule in the DFT code, with a search for lower electronic states, 4 runs (16 to 22 atoms): 22 to 29 s each on 8 vCPUs (AMD EPYC, Intel Xeon).", "HSE06-D3(BJ) single point of a molecule in the DFT code, with a search for lower electronic states (22 atoms): 39 s on 16 vCPUs (AMD EPYC).", "ωB97M-V single point of a molecule in the DFT code, with a search for lower electronic states (22 atoms): 91 s on 16 vCPUs (AMD EPYC).", "HSE06-D3(BJ) single point of a molecule in the DFT code, with a search for lower electronic states (16 atoms): 125 s on 8 vCPUs (Intel Xeon).", "ωB97M-V single point of a molecule in the DFT code, with a search for lower electronic states (16 atoms): 188 s on 8 vCPUs (Intel Xeon).", "rev-vdW-DF2 single point, with a search for lower electronic states, 4 runs (192 to 214 atoms): 48 to 184 s each on 16 vCPUs (AMD EPYC, AMD EPYC 9755).", "RPBE single point, with a search for lower electronic states, 4 runs (192 to 214 atoms): 39 to 190 s each on 16 vCPUs (AMD EPYC, AMD EPYC 9755, Intel Xeon).", "HSE06-D3(BJ) single point, with a search for lower electronic states, 3 runs (192 to 214 atoms): 21 to 27 s each on one H100.", "ωB97M-V single point, with a search for lower electronic states, 2 runs (192 atoms): 36 to 45 s each on one H200.", "rev-vdW-DF2 single points on 4 structures in the DFT code, with a search for lower electronic states (214 atoms): 560 s on 16 vCPUs (AMD EPYC 9755).", "RPBE single points on 4 structures in the DFT code, with a search for lower electronic states (214 atoms): 429 s on 16 vCPUs (AMD EPYC 9755).", "HSE06-D3(BJ) single points on 4 structures in the DFT code, with a search for lower electronic states (214 atoms): 79 s on one H100.", "ωB97M-V single points on 4 structures in the DFT code, with a search for lower electronic states (214 atoms): 186 s on one H100.", "r²SCAN+rVV10 force constants by finite differences in the DFT code, 5 runs (192 to 214 atoms): 1,276 to 2,800 s each on 16 vCPUs (AMD EPYC, AMD EPYC 9755, Intel Xeon).", "r²SCAN+rVV10 force constants by finite differences in the DFT code, 2 runs (16 to 22 atoms): 202 to 553 s each on 8 vCPUs (Intel Xeon).", "search for bound states with the learned potential PET-MAD and D3(BJ) (214 atoms): 647 s on 16 vCPUs (Intel Xeon).", "ωB97M-V single point, with a search for lower electronic states, 2 runs (198 to 214 atoms): 51 to 52 s each on one H100.", "search for low forms with the learned potential PET-MAD and D3(BJ), 3 runs (188 to 198 atoms): 3,066 to 5,615 s each on 16 vCPUs (AMD EPYC).", "search for low forms with the learned potential PET-MAD and D3(BJ) (192 atoms): 3,108 s on 32 vCPUs (Intel Xeon).", "HSE06-D3(BJ) single point, with a search for lower electronic states (192 atoms): 16 s on one H200.", "r²SCAN+rVV10 relaxation of a molecule in the DFT code, with the learned potential OrbMol-v2 choosing the steps, 2 runs (16 to 22 atoms): 45 to 56 s each on 16 vCPUs (AMD EPYC).", "HSE06-D3(BJ) single point of a molecule in the DFT code, with a search for lower electronic states, 2 runs (16 to 22 atoms): 11 to 19 s each on one H200.", "ωB97M-V single point of a molecule in the DFT code, with a search for lower electronic states, 2 runs (16 to 22 atoms): 24 to 29 s each on one H200."]}